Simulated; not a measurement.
{"formula": "CrFe2AlC", "space_group": "P4/mmm", "property": "orbital make-up of the electronic states", "method": {"name": "r²SCAN, with Löwdin's projections of the states", "program": "our DFT code", "known_error": "In our tests on 61 crystals, our DFT code and VASP agreed within 0.05 eV on a centre and 1 point on a share nine times in ten, but another choice of orbitals often changes a share by 10 to 60% of itself, and typically moves a centre by 0.1 eV, or by 0.3 for an early metal's d and 0.7 for a metal's p."}, "notes": ["Our DFT code projects the states on free atoms' orbitals, made orthogonal by Löwdin's method, and our own script averages over energy, so counts and shares are approximate.", "A shell's centre is the mean energy of the middle 80% of its filled states, over all its element's atoms, and its marks are the means around their 10% and 90% points. Its count includes its share of the bonds, so a formally empty shell has one too.", "Energies are from the Fermi level, and states are counted down to −12 eV, or −17 for Cr 3d, Al 3p and C 2p. A shell may have gaps between its marks, so its centre is a mean and needn't be a level. Weight in a distant band can pull a mark far out, and the centre too.", "Densities of states are of both spins, and are converged to about 5%, except beside narrow peaks and in dips. Those at the Fermi level are averaged over about 0.1 eV, so beside a steep edge they take in its tail.", "The rest of the states lies in shells that aren't named, such as most elements' outer s, or in no orbital, as between the atoms. Most metals' empty p shells aren't projected on, so their neighbours' counts and shares take in part of that weight.", "The remaining notes are on the crystal's structure and ground state.", "r²SCAN puts the magnetic metals Cr, Fe and Co too low in energy beside many of their compounds, so one that has been made can seem unstable, most of all where that element is among its competing phases.", "r²SCAN can give a metal moments that are too large, or that the real one lacks, and can choose the wrong order."], "structure": {"cell": {"a": 3.808, "c": 3.859}, "sites": [["Cr", "1a", 0, 0, 0], ["Fe", "2e", 0, 0.5, 0.5], ["Al", "1c", 0.5, 0.5, 0], ["C", "1b", 0, 0, 0.5]], "relaxed_in": "r²SCAN", "starting_structure": "a calculated one from the Alexandria database"}, "values": {"filled_shells": {"Cr 3d": {"electrons_per_atom": 5.3, "centre_eV": -2.24, "lower_mark_eV": -6.0, "upper_mark_eV": -0.5}, "Fe 3d": {"electrons_per_atom": 6.6, "centre_eV": -2.87, "lower_mark_eV": -5.4, "upper_mark_eV": -0.8}, "Al 3p": {"electrons_per_atom": 2.4, "centre_eV": -3.59, "lower_mark_eV": -7.0, "upper_mark_eV": -1.4}, "C 2p": {"electrons_per_atom": 3.4, "centre_eV": -5.41, "lower_mark_eV": -7.5, "upper_mark_eV": -2.6}}, "states_at_the_fermi_level_per_eV_per_atom": 0.49, "mean_states_per_eV_per_atom_in_ranges_from_the_fermi_level": {"−1.5 to 0 eV": 0.79, "−0.3 to 0 eV": 0.55, "0 to 0.3 eV": 0.56, "0 to 1.5 eV": 0.72}, "shares_at_the_fermi_level_percent": {"Fe 3d": 55, "Cr 3d": 35, "Al 3p": 3, "C 2p": 2, "the rest": 6}, "states_at_the_fermi_level_per_eV_per_atom_of_its_element": {"Cr 3d": 0.85, "Fe 3d": 0.68, "Al 3p": 0.076, "C 2p": 0.047}}, "ground_state": {"method": "r²SCAN", "program": "our DFT code", "energy_above_hull_meV_per_atom": 124, "magnetic_order": "ferrimagnetic"}, "notes_on_the_results": {"notes": ["Within 1.5 eV of the Fermi level the density of states, per eV and atom and averaged over about 0.1 eV, is highest (1.28) at −1.15 eV. It stays above half of that from −2.12 to −0.78 eV, which reaches beyond those 1.5 eV. Within 1.5 eV of the Fermi level it is lowest (0.47) at −0.55 eV."]}, "run_times": {"this_property": ["Our DFT code, r²SCAN single point with density of states (10 atoms, 9×9×9 k-mesh, 17×17×17 k-mesh for the density of states, spin-polarised): 63 s on 16 vCPUs (AMD EPYC)."]}}